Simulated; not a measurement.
{"formula": "Ti4NbSiSb2", "space_group": "I4/mcm", "property": "plasma frequency and Fermi velocity", "method": {"name": "r²SCAN", "program": "The DFT code and BoltzTraP2 26.3.1", "known_error": "In our tests on 28 metals, its plasma frequencies missed the measured ones by 13% in the median and were mostly too high, most of all in the magnets Fe and FeSn, at 1.7 and 2.6 times the measured."}, "notes": ["BoltzTraP2 interpolated the bands from 3458 irreducible k-points. The sums over the Fermi surface are at 300 K, without spin–orbit coupling. The plasma frequency is Drude's, unscreened. All electrons are taken to have one mean free path λ, which isn't calculated. Correlations that make electrons heavier are left out."], "values": {"plasma_frequency_eV": 2.57, "rms_fermi_velocity_1e5_m_per_s": 2.41, "resistivity_times_mean_free_path_1e-16_ohm_m2": 20.5, "lowest_plasma_frequency_eV": 2.19, "highest_plasma_frequency_eV": 3.2, "resistivity_times_mean_free_path_along_best_axis_1e-16_ohm_m2": 16.0, "resistivity_times_mean_free_path_along_worst_axis_1e-16_ohm_m2": 23.9}, "structure": {"cell": {"a": 10.398, "c": 5.182}, "sites": [["Ti", "16k", 0.0694, 0.2107, 0], ["Nb", "4b", 0, 0.5, 0.25], ["Si", "4a", 0, 0, 0.25], ["Sb", "8h", 0.1691, 0.6691, 0]], "relaxed_in": "r²SCAN", "starting_structure": "a calculated one, made by putting other elements into a structure from the Materials Project or the Crystallography Open Database and relaxing it with the learned potential PET-OMat"}, "ground_state": {"method": "r²SCAN", "program": "dft", "energy_above_hull_meV_per_atom": 24, "magnetic_order": "none"}, "notes_on_the_results": {"notes": ["The plasma frequency is 2.19 eV in the ab plane and 3.20 along c, with a root mean square of 2.57. On their own k-mesh, these sums have 0.76 states per eV and atom at the Fermi level.", "The resistivity times λ is 23.9 × 10⁻¹⁶ Ω m² in the ab plane and 16.0 along c, with a harmonic mean of 20.5."]}, "run_times": {"this_property": ["r²SCAN single point with band energies, 13 runs (16 atoms, 160 k-points): from 10 s (bands at 42 k-points) to 70 s (bands at 1,153 k-points) on 16 vCPUs (AMD EPYC), summing to 9.2 min.", "BoltzTraP2, band interpolation and Boltzmann transport, 5 runs (16 atoms): from 5 s (9 bands, 110 irreducible k-points) to 23 s (10 bands, 1,292 irreducible k-points) on 4 vCPUs (Intel Xeon), summing to 50 s.", "BoltzTraP2, band interpolation and Boltzmann transport (16 atoms, 10 bands, 3,458 irreducible k-points): 57 s on 32 vCPUs (AMD EPYC).", "Together these used 3.0 vCPU-hours."]}}